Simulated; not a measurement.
{"formula": "V6Mn5Ga", "space_group": "Immm", "property": "electric field gradients and quadrupole couplings", "method": {"name": "r²SCAN", "program": "dft", "known_error": "In our tests on 74 crystals, none a known magnet or with a U, 83 quadrupole couplings lay typically 10% from the measured ones, but small ones can be far off, and in four salts with nearly degenerate d orbitals Fe's Mössbauer splittings were mostly 1.6 to 3 times too large."}, "notes": ["The gradients are for atoms at rest. Vzz is the tensor's principal value of largest size. A coupling is the size of eQVzz/h, for the isotope's tabulated quadrupole moment Q (Stone, IAEA, INDC(NDS)-0833, 2021). A site's number counts its element's sites in the structure's order.", "The gradients are those of the magnetic state, whose order, uneven filling of the orbitals or slight distortion can give a site a gradient or an asymmetry that the structure's symmetry forbids. Where it makes a site's atoms differ, the largest is given. An NQR line leaves out the hyperfine field of that order, which would split it.", "The remaining notes are on the crystal's structure and ground state.", "r²SCAN can give a metal moments that are too large, or that the real one lacks, and can choose the wrong order.", "r²SCAN's large moments on V made several metals' volumes over 5% too large in our tests."], "structure": {"cell": {"a": 4.239, "b": 6.026, "c": 12.755}, "sites": [["V", "4g", 0, 0.2403, 0], ["V", "8l", 0, 0.2536, 0.3315], ["Mn", "2b", 0, 0.5, 0.5], ["Mn", "4i", 0, 0, 0.1678], ["Mn", "4j", 0.5, 0, 0.3358], ["Ga", "2c", 0.5, 0.5, 0]], "relaxed_in": "r²SCAN", "starting_structure": "a calculated one from the Alexandria database"}, "values": {"sites": {"V1": {"Vzz_1e21_V_per_m2": -1.36, "asymmetry": 0.34, "isotope": "51V", "quadrupole_coupling_size_MHz": 1.71, "highest_NQR_line_MHz": 0.362}, "V2": {"Vzz_1e21_V_per_m2": 1.34, "asymmetry": 0.2, "isotope": "51V", "quadrupole_coupling_size_MHz": 1.68, "highest_NQR_line_MHz": 0.359}, "Mn1": {"Vzz_1e21_V_per_m2": 1.36, "asymmetry": 0.77, "isotope": "55Mn", "quadrupole_coupling_size_MHz": 10.9, "highest_NQR_line_MHz": 2.99}, "Mn2": {"Vzz_1e21_V_per_m2": 0.21, "asymmetry": 0.45, "isotope": "55Mn", "quadrupole_coupling_size_MHz": 1.7, "highest_NQR_line_MHz": 0.491}, "Mn3": {"Vzz_1e21_V_per_m2": 0.46, "asymmetry": 0.7, "isotope": "55Mn", "quadrupole_coupling_size_MHz": 3.64, "highest_NQR_line_MHz": 1.01}, "Ga": {"Vzz_1e21_V_per_m2": -0.41, "asymmetry": 0.35, "Vzz_axis": "along a", "isotope": "69Ga", "quadrupole_coupling_size_MHz": 1.71, "highest_NQR_line_MHz": 0.871}}}, "ground_state": {"method": "r²SCAN", "program": "dft", "energy_above_hull_meV_per_atom": 47, "magnetic_order": "ferrimagnetic"}, "notes_on_the_results": {"notes": ["By Löwdin's projections, Ga's p orbital along the axis of Vzz holds 1.03 electrons, and the two across it 1.02 each on average. These counts move charge from anions to cations, so they compare only between sites with like neighbours, and to about 0.03 electron. In our tests an imbalance of under 0.2 electron followed the gradient poorly.", "At V1, V2, Mn1, Mn2 and Mn3, a coarser mesh of k-points may change the gradient by up to a quarter, or by 0.04 × 10²¹ V/m² where it is small."]}, "run_times": {"this_property": ["r²SCAN single point with electric field gradients, 2 runs (12 atoms, spin-polarised): 34 s (540 k-points) and 72 s (1,125 k-points) on 16 vCPUs (AMD EPYC).", "r²SCAN single point (12 atoms, 540 k-points, spin-polarised): 50 s on 16 vCPUs (AMD EPYC).", "Together these used 42 vCPU-minutes."]}}